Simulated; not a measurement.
{"formula": "CaAcAsH2", "space_group": "Cmcm", "property": "spin–orbit splittings at the band edges", "method": {"name": "r²SCAN with spin–orbit coupling", "program": "dft", "known_error": "In our tests on 11 semiconductors with no atom heavier than tellurium, r²SCAN's split-off energies were typically 5% under the measured ones (in Carrier and Wei, arXiv:cond-mat/0403409), while its gaps are usually too narrow, and its spin splittings have had only one test against measurement (Sakano et al., arXiv:1205.3005)."}, "notes": ["The bands, and so the gap, were made self-consistent with spin–orbit coupling, with no atom moved.", "The crystal has an inversion, which with time reversal keeps every level twofold, so no band's spins are split.", "Coordinates of k are in the reciprocal axes of the conventional cell."], "structure": {"cell": {"a": 4.202, "b": 12.181, "c": 7.647}, "sites": [["Ca", "4a", 0, 0, 0], ["Ac", "4c", 0, 0.2683, 0.25], ["As", "4c", 0, 0.5643, 0.25], ["H", "8f", 0, 0.1839, 0.5686]], "relaxed_in": "r²SCAN", "starting_structure": "a calculated one from the Alexandria database"}, "values": {"r²SCAN_gap_without_the_coupling_eV": 0.73, "r²SCAN_gap_with_the_coupling_eV": 0.72, "valence_top_at": "zone-boundary point k = (0, 1, 0)", "conduction_bottom_at": "near k = (0.44, 1, 0)", "valence_spin_splitting_meV": 0, "valence_spin_splitting_coefficient_α_eV_Å": 0, "conduction_spin_splitting_meV": 0, "conduction_spin_splitting_coefficient_α_eV_Å": 0}, "ground_state": {"method": "r²SCAN", "program": "dft", "energy_above_hull_meV_per_atom": 15, "magnetic_order": "none"}, "notes_on_the_results": {"notes": ["Without the coupling, neither edge is a threefold level that lies clear of the other bands, so no split-off energy is given.", "The remaining notes are on the crystal's structure and ground state.", "At its size, the gap in r²SCAN is typically 20 to 40% too narrow, by our tests, and can be under half the real one."]}, "run_times": {"this_property": ["r²SCAN+SOC single point with band energies (10 atoms, 96 k-points, with a search for the band edges over many further k-points): 2.1 min on 16 vCPUs (Intel Xeon)."]}}